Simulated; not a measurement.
{"formula": "YNpAs2", "space_group": "P4/mmm", "property": "relaxed structure and formation energy", "method": {"name": "r²SCAN", "program": "dft", "known_error": "On compounds of Pa to Cm in our tests, with or without rVV10, it missed over 50 measured formation enthalpies by 0.07 to 0.08 eV per atom and 147 volumes by 2.2% on average."}, "notes": ["A learned potential took the relaxation's first steps, and DFT finished it. No distortion of lower symmetry was looked for, except any that an order of spins or orbitals brings, so the crystal may be unstable against one.", "The values with spin–orbit coupling rest on a further run, with no atom moved and the spins started along c. All the others leave it out. With Pa to Cm we haven't tested the coupling's effect on the formation energy against measurement, and it can differ much between functionals and between programs.", "The hull is built from a list of measured and predicted phases of these elements, in the same method. Most of those were relaxed by a learned potential and then loosely by DFT, which in a few left the potential's cell as it was.", "In our tests the cohesive energies of 22 transition metals missed by 0.4 eV per atom on average, and a compound carries its elements' errors in proportion.", "In our tests the cohesive energies of Th to Cm missed by up to 1 eV per atom.", "The states at the Fermi level are averaged over about 0.1 eV.", "A label such as As1 counts that element's sites, in the structure's order.", "A partly filled 5f shell has several states in r²SCAN, and a calculation can end in one that is up to 0.1 eV per atom above the lowest, with another gap and another ranking of the magnetic orders. In our tests, r²SCAN's volumes for metals with moments on uranium, plutonium or americium ran from 6% too small to 15% too large.", "The moments on neptunium are the spins alone, without the orbital moment, which opposes the spin and is usually as large or larger. The real moments on neptunium, and their order, may be quite different, and in many such metals they vanish.", "Neptunium has no stable isotope, so this crystal is radioactive.", "r²SCAN can give a metal moments that are too large, or that the real one lacks, and can choose the wrong order."], "caution": "Some of these results are doubtful; see the notes after them.", "structure": {"cell": {"a": 4.167, "c": 5.888}, "sites": [["Y", "1a", 0, 0, 0], ["Np", "1d", 0.5, 0.5, 0.5], ["As", "1b", 0, 0, 0.5], ["As", "1c", 0.5, 0.5, 0]], "relaxed_in": "r²SCAN", "before_relaxation": {"source": "a calculated one, made by putting other elements into a structure from the Materials Project or the Crystallography Open Database and relaxing it with the learned potential PET-OMat", "left_out_as_compressed": true, "compared_with": "the relaxed cell, which is over 3% larger"}}, "values": {"formation_energy_eV_per_atom": -1.627, "energy_above_hull_meV_per_atom": 15, "cohesive_energy_eV_per_atom": 5.18, "band_gap_eV": 0.0, "states_at_fermi_level_per_eV_per_atom": 0.17, "unenhanced_sommerfeld_coefficient_mJ_per_K2_per_mol_of_atoms": 0.4, "density_g_per_cm3": 7.73, "volume_Å3_per_atom": 25.56, "magnetic_order": "antiferromagnetic", "kind_of_order_is_decided_in_this_method": true, "net_moment_μB_per_formula_unit": 0.0, "formation_energy_with_spin_orbit_eV_per_atom": -1.56, "band_gap_with_spin_orbit_eV": 0.0, "states_at_fermi_level_with_spin_orbit_per_eV_per_atom": 0.34, "dimensions_of_bonding": 3, "is_polar": false, "nearest_neighbours_Å": {"Np–As": 2.94, "Y–As": 2.94}, "neighbours": {"Y": "6 As (2 at 2.94 and 4 at 2.95 Å) [YAs₆ octahedron]", "Np": "6 As (2 at 2.94 and 4 at 2.95 Å) [NpAs₆ octahedron]", "As1": "2 Y at 2.94 Å and 4 Np at 2.95 Å", "As2": "2 Np at 2.94 Å and 4 Y at 2.95 Å"}, "lowest_mixture_of_other_formulas": [{"formula": "YNp5As6", "space_group": "C2/m", "share_of_atoms": 0.6, "formation_energy_eV_per_atom": -1.527, "structure_is_from": "Alexandria"}, {"formula": "YAs", "space_group": "Fm-3m", "share_of_atoms": 0.4, "formation_energy_eV_per_atom": -1.816, "structure_is_from": "the Materials Project"}], "energy_above_that_mixture_meV_per_atom": 15}, "notes_on_the_results": {"notes": ["Through its 6 As, Y shares edges with 4 Y and 8 Np, and corners with 6 Y (Y–As–Y 180°). Through its 6 As, Np shares edges with 8 Y and 4 Np, and corners with 6 Np (Np–As–Np 180°).", "The formation energy is relative to hcp Y (ferromagnetic in r²SCAN, unlike the real metal; the moments lower that metal by about 40 meV per Y atom), α-Np and black As (not its usual form).", "Another structure of this formula, one from Alexandria in space group R-3m, lies 67 meV per atom above the crystal.", "In its magnetic order, a distortion strains the crystal by up to 0.5%, which is averaged out in the structure that is given.", "It has no gap, as the valence and conduction bands overlap, by at least 0.39 eV. DFT can miss strong correlation in the 5f bands of neptunium, so the real states at the Fermi level may be quite different.", "With spin–orbit coupling it has no gap, as the valence and conduction bands overlap by at least 0.26 eV. Without it there is none, as they overlap by at least 0.39 eV. The two overlaps come from different k-points, so a change in them needn't all be the coupling's."]}, "run_times": {"relaxation_and_ground_state": ["r²SCAN single point, 9 runs (spin-polarised): from 6 s (4 atoms, 96 k-points) to 32 s (8 atoms, 150 k-points, light settings) on 4 vCPUs (AMD EPYC), summing to 1.9 min.", "r²SCAN single point, 2 runs (8 atoms, 432 k-points, spin-polarised): 24 to 25 s each on 16 vCPUs.", "r²SCAN relaxation (4 atoms, 392 k-points, spin-polarised, 5 steps): 38 s on 4 vCPUs (AMD EPYC).", "r²SCAN relaxation, 3 runs (spin-polarised): from 36 s (8 atoms, 225 k-points, 4 steps) to 43 s (8 atoms, 224 k-points, 5 steps) on 16 vCPUs, summing to 2.0 min.", "r²SCAN single point with band energies, 4 runs (8 atoms, 432 k-points, spin-polarised): from 17 s (bands at 61 k-points) to 53 s (bands at 612 k-points) on 16 vCPUs, summing to 2.3 min.", "r²SCAN single point with density of states (8 atoms, 96 k-points, 768-point k-mesh for the density of states, spin-polarised): 13 s on 16 vCPUs (Intel Xeon).", "r²SCAN+SOC single point with density of states (8 atoms, 96 k-points, 768-point k-mesh for the density of states): 83 s on 16 vCPUs (AMD EPYC).", "r²SCAN+SOC single point with band energies (8 atoms, 96 k-points, bands at 13 k-points): 56 s on 16 vCPUs (AMD EPYC).", "Together these used 2.2 vCPU-hours."]}}